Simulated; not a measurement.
{"series": "Core levels of the products of the adsorption of the hydrogen halides on hydroxylated monoclinic HfO₂(001), with 7.6 bridging OH per nm²", "what_changes": "the halogen", "about": "These values are gathered from the members' own records, and the series may have further members that aren't given here. A pair of members is compared in the methods that have both. The methods disagree on it if two put it in opposite orders, each by more than any stated margin, and it's otherwise too close to tell if one is within that margin. Signs are counted likewise. A percentage is null where the mean size is within the margin. Agreement between methods doesn't show that they're right.", "quantities": [{"quantity": "shift of the named atom's line from the free molecule's, in eV", "methods_and_checks": ["Plane-wave PAW DFT in VASP 6.6.1, as the difference of total energies with and without a core hole, corrected on a surface for the hole's periodic images. Each functional takes the same structure, which r²SCAN+rVV10 in our DFT code relaxed, mostly from a learned potential's proposal. Each element's binding energies are tied to one measured line, so the functionals' agreement on their size shows little, and it's their changes between members that test them. The runs have a frozen core, and on our test molecules r²SCAN's 2p shifts of Al, Si, P and S were on average 6 to 7% larger than all-electron PySCF's, by up to 0.6 eV, and some metals' were off by as large a share or more. A small shift whose initial- and final-state parts nearly cancel can be off by a larger one. A member with unlike atoms of an element gives the sort that its note names. Unless the quantity names an element, that atom can be of another element from one member to the next, as the one that binds comes first. Outside metals each face has its own zero, its vacuum level, so a change of binding energy between faces includes that of their potentials, and spectra wouldn't show it as it stands. Members can differ in their site and coverage, and their own records have the known errors."], "members": [{"member": "HF", "note": "1s of F, bonded to Hf of the surface; counted from free HF's F bonded to H; its sort is unchecked against measurements", "r²SCAN": -5.31, "HSE06": -5.36, "PBEsol": -5.26}, {"member": "HCl", "note": "2p3/2 of Cl, bonded to Hf of the surface; counted from free HCl's Cl bonded to H; its sort is unchecked against measurements", "r²SCAN": -4.27, "HSE06": -4.26, "PBEsol": -4.19}, {"member": "HBr", "note": "3d5/2 of Br, bonded to Hf of the surface; counted from free HBr's Br bonded to H; its sort is unchecked against measurements", "r²SCAN": -3.87, "HSE06": -3.84, "PBEsol": -3.79}], "agreement": {"margin": 0.1, "all methods": {"on_each_member's_sign": {"agree": 3, "disagree": 0}, "on_each_pair's_order": {"agree": 3, "disagree": 0}}, "HSE06 against r²SCAN": {"on_each_member's_sign": {"agree": 3, "disagree": 0}, "on_each_pair's_order": {"agree": 3, "disagree": 0}, "mean_difference": -0.00333, "mean_absolute_difference_as_percent_of_the_mean_size": 0.7, "mean_absolute_difference_in_changes_between_members_as_percent_of_their_mean_size": 5.6}, "PBEsol against r²SCAN": {"on_each_member's_sign": {"agree": 3, "disagree": 0}, "on_each_pair's_order": {"agree": 3, "disagree": 0}, "mean_difference": 0.07, "mean_absolute_difference_as_percent_of_the_mean_size": 1.6, "mean_absolute_difference_in_changes_between_members_as_percent_of_their_mean_size": 2.1}}}, {"quantity": "shift from the substrate's own line, of a surface atom that the species has changed, in eV", "methods_and_checks": ["Plane-wave PAW DFT in VASP 6.6.1, as the difference of total energies with and without a core hole, corrected on a surface for the hole's periodic images. Each functional takes the same structure, which r²SCAN+rVV10 in our DFT code relaxed, mostly from a learned potential's proposal. Each element's binding energies are tied to one measured line, so the functionals' agreement on their size shows little, and it's their changes between members that test them. The runs have a frozen core, and on our test molecules r²SCAN's 2p shifts of Al, Si, P and S were on average 6 to 7% larger than all-electron PySCF's, by up to 0.6 eV, and some metals' were off by as large a share or more. A small shift whose initial- and final-state parts nearly cancel can be off by a larger one. A member with unlike atoms of an element gives the sort that its note names. Unless the quantity names an element, that atom can be of another element from one member to the next, as the one that binds comes first. Outside metals each face has its own zero, its vacuum level, so a change of binding energy between faces includes that of their potentials, and spectra wouldn't show it as it stands. Members can differ in their site and coverage, and their own records have the known errors."], "members": [{"member": "HF", "note": "4f7/2 of surface Hf bonded to 6 O, and to F of the species; its sort is unchecked against measurements", "r²SCAN": 0.43, "HSE06": 0.46, "PBEsol": 0.41}, {"member": "HCl", "note": "4f7/2 of surface Hf bonded to 6 O, and to Cl of the species; its sort is unchecked against measurements", "r²SCAN": 0.44, "HSE06": 0.45, "PBEsol": 0.41}, {"member": "HBr", "note": "4f7/2 of surface Hf bonded to 6 O, and to Br of the species; its sort is unchecked against measurements", "r²SCAN": 0.32, "HSE06": 0.34, "PBEsol": 0.3}], "agreement": {"margin": 0.1, "all methods": {"on_each_member's_sign": {"agree": 3, "disagree": 0}, "on_each_pair's_order": {"agree": 2, "disagree": 0, "too_close_to_tell": 1}}, "HSE06 against r²SCAN": {"on_each_member's_sign": {"agree": 3, "disagree": 0}, "on_each_pair's_order": {"agree": 2, "disagree": 0, "too_close_to_tell": 1}, "mean_difference": 0.02, "mean_absolute_difference_as_percent_of_the_mean_size": 5.0, "mean_absolute_difference_in_changes_between_members_as_percent_of_their_mean_size": null}, "PBEsol against r²SCAN": {"on_each_member's_sign": {"agree": 3, "disagree": 0}, "on_each_pair's_order": {"agree": 2, "disagree": 0, "too_close_to_tell": 1}, "mean_difference": -0.0233, "mean_absolute_difference_as_percent_of_the_mean_size": 5.9, "mean_absolute_difference_in_changes_between_members_as_percent_of_their_mean_size": null}}}]}